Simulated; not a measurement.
{"formula": "CsCd2MnBr8", "space_group": "P-1", "property": "effective masses", "method": {"name": "r²SCAN+U+rVV10 without spin–orbit coupling or phonons, as the bare bands' conductivity masses, averaged over each edge's carriers at 300 K", "program": "The DFT code and BoltzTraP2 26.3.1"}, "notes": ["A carrier's mass is the harmonic mean over directions.", "The distance to the next band is the least at one k-point, among the states within 0.1 eV of the edge.", "The moments are held in their order, which a real crystal may have lost at 300 K. Another order, even of nearly the same energy, can halve or double a heavy mass.", "Values are capped at 50 mₑ. A heavier mass is only rough, and the interpolation's noise can make it far too light.", "These masses can depend strongly on the U, and with the same U two codes differed by a quarter in one of our tests. Real carriers in such a crystal may hop as small polarons, which are left out.", "The remaining notes are on the crystal's structure and ground state.", "In our tests on five chlorides and bromides, the gap in r²SCAN with a U was up to 1.5 eV too narrow.", "r²SCAN+U+rVV10 can choose the wrong magnetic order, or give one to a crystal that really has none."], "caution": "Some of these results are doubtful; see the notes after them.", "structure": {"cell": {"a": 7.258, "b": 6.646, "c": 9.478, "alpha": 74.44, "beta": 82.74, "gamma": 60}, "sites": [["Cs", "1a", 0, 0, 0], ["Cd", "2i", 0.4571, 0.2903, 0.3368], ["Mn", "1b", 0, 0, 0.5], ["Br", "2i", 0.1707, 0.6731, 0.72], ["Br", "2i", 0.2285, 0.1937, 0.5651], ["Br", "2i", 0.2998, 0.7684, 0.344], ["Br", "2i", 0.344, 0.3163, 0.0855]], "relaxed_in": "r²SCAN+U+rVV10 (U = 1.7 eV on Mn)", "starting_structure": "a calculated one from the Alexandria database"}, "values": {"electron_mass_mₑ": 3.4, "electron_masses_by_direction_mₑ": {"at 2° from [1−10]": 1.2, "at 5° from c": 16, "at 13° from [110]": "over 50"}, "electron_density_of_states_mass_mₑ": 4.6, "effective_density_of_conduction_states_at_300_K_per_cm3": 2.5e+20, "distance_to_the_next_conduction_band_of_its_spin_eV": 2.84, "hole_mass_mₑ": 2.6, "hole_masses_by_direction_mₑ": {"at 6° from [11−1]": 1.1, "at 15° from [1−11]": 4.2, "at 25° from [1−1−1]": 34}, "hole_density_of_states_mass_mₑ": 4.0, "effective_density_of_valence_states_at_300_K_per_cm3": 2e+20, "distance_to_the_next_valence_band_of_its_spin_eV": 0.02}, "ground_state": {"method": "r²SCAN+U+rVV10", "program": "dft", "energy_above_hull_meV_per_atom": 93, "magnetic_order": "antiferromagnetic", "kind_of_order_is_decided_in_this_method": false}, "notes_on_the_results": {"notes": ["Electrons: 1.22 mₑ at 2° from [1−10], 16.0 at 5° from c and 210 at 13° from [110], with a harmonic mean of 3.38. Their density-of-states mass, with all bands and valleys, is 4.58 mₑ. At the edge's own wavevector, the next band of its spin lies 2.94 eV higher. Among the states within 0.1 eV of the edge, that vertical distance falls to about 2.84 eV.", "The gap of these bands, 0.31 eV, is well under HSE06's, 0.94, so their edges may be other states than the real ones, or have other shapes.", "The real crystal may be a metal, without these band edges.", "The magnetic cell is twice as large as the crystal's primitive cell. That folds the bands, so the next band can be the same one, brought from another wavevector.", "The remaining notes are on the crystal's structure and ground state.", "The crystal's relaxation moved far from the starting structure.", "The magnetic order is undecided, since the lowest states are too close to rank with confidence."], "on_the_method": {"known_error": "We have no test on magnets or on bands as narrow as its electrons', whose masses depend strongly on the functional and the U, and whose real carriers often hop as small polarons."}}, "run_times": {"this_property": ["r²SCAN+U+rVV10 single point with band energies, 5 runs (24 atoms, 60 k-points, spin-polarised): from 24 s (bands at 37 k-points) to 4.2 min (bands at 320 k-points) on 16 vCPUs, summing to 12 min.", "BoltzTraP2, band interpolation and Boltzmann transport (24 atoms, 16 bands, 554 irreducible k-points): 5 s on 4 vCPUs (AMD EPYC).", "Together these used 3.1 vCPU-hours."]}}